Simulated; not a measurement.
{"formula": "La3Pt2Cu4", "space_group": "C2/m", "property": "orbital make-up of the electronic states", "method": {"name": "r²SCAN, with Löwdin's projections of the states", "program": "our DFT code", "known_error": "In our tests on 61 crystals, our DFT code and VASP agreed within 0.05 eV on a centre and 1 point on a share nine times in ten, but another choice of orbitals often changes a share by 10 to 60% of itself, and typically moves a centre by 0.1 eV, or by 0.3 for an early metal's d and 0.7 for a metal's p."}, "notes": ["Our DFT code projects the states on free atoms' orbitals, made orthogonal by Löwdin's method, and our own script averages over energy, so counts and shares are approximate.", "A shell's centre is the mean energy of the middle 80% of its filled states, over all its element's atoms, and its marks are the means around their 10% and 90% points. Its count includes its share of the bonds, so a formally empty shell has one too.", "Energies are from the Fermi level, and states are counted down to −12 eV, or −17 for La 5d. A shell may have gaps between its marks, so its centre is a mean and needn't be a level. Weight in a distant band can pull a mark far out, and the centre too.", "Densities of states are of both spins, and are converged to about 5%, except beside narrow peaks and in dips. Those at the Fermi level are averaged over about 0.1 eV, so beside a steep edge they take in its tail.", "The rest of the states lies in shells that aren't named, such as most elements' outer s, or in no orbital, as between the atoms. Most metals' empty p shells aren't projected on, so their neighbours' counts and shares take in part of that weight.", "The d shell of La is wide enough to take in part of the neighbours' states, so its weight in the filled states and at the Fermi level can be too high.", "The f shell of La is empty in the free atom, so its count is mixed in from other states, and its weight in the filled states and at the Fermi level depends much on the projection.", "These states are calculated without spin–orbit coupling, which would split Pt 5d."], "structure": {"cell": {"a": 11.011, "b": 4.258, "c": 8.583, "beta": 108.15}, "sites": [["La", "2a", 0, 0, 0], ["La", "4i", 0.3273, 0, 0.339], ["Pt", "4i", 0.388, 0, 0.7275], ["Cu", "4i", 0.0443, 0, 0.3883], ["Cu", "4i", 0.2742, 0, 0.9475]], "relaxed_in": "r²SCAN", "starting_structure": "a calculated one from the Alexandria database"}, "values": {"filled_shells": {"La 5d": {"electrons_per_atom": 2.2, "centre_eV": -2.69, "lower_mark_eV": -5.0, "upper_mark_eV": -0.2}, "La 4f": {"electrons_per_atom": 0.2, "centre_eV": -2.35, "lower_mark_eV": -4.2, "upper_mark_eV": -0.3}, "Pt 5d": {"electrons_per_atom": 9.1, "centre_eV": -3.41, "lower_mark_eV": -4.5, "upper_mark_eV": -2.0}, "Cu 3d": {"electrons_per_atom": 9.7, "centre_eV": -3.03, "lower_mark_eV": -4.0, "upper_mark_eV": -2.1}}, "states_at_the_fermi_level_per_eV_per_atom": 0.69, "mean_states_per_eV_per_atom_in_ranges_from_the_fermi_level": {"−1.5 to 0 eV": 0.47, "−0.3 to 0 eV": 0.58, "0 to 0.3 eV": 0.67, "0 to 1.5 eV": 0.86}, "shares_at_the_fermi_level_percent": {"La 5d": 53, "Cu 3d": 6, "Pt 5d": 6, "La 4f": 5, "the rest": 30}, "states_at_the_fermi_level_per_eV_per_atom_of_its_element": {"La 5d": 1.1, "La 4f": 0.1, "Pt 5d": 0.18, "Cu 3d": 0.09}}, "ground_state": {"method": "r²SCAN", "program": "our DFT code", "energy_above_hull_meV_per_atom": 37, "magnetic_order": "none"}, "notes_on_the_results": {"notes": ["Within 1.5 eV of the Fermi level the density of states, per eV and atom and averaged over about 0.1 eV, is highest (1.32) at +1.25 eV. Within 1.5 eV of the Fermi level it is lowest (0.34) at −0.40 eV."]}, "run_times": {"this_property": ["Our DFT code, r²SCAN single point with density of states (9 atoms, 405 k-points, 2,312-point k-mesh for the density of states): 69 s on 16 vCPUs (AMD EPYC)."]}}